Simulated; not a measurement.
{"formula": "Y2WO6", "space_group": "P2_12_12_1", "property": "point defect", "of": {"defect": "Nb on W's site"}, "method": {"name": "HSE06 supercell at one k-point, with the atoms held where r²SCAN left them after a search in PBEsol, and corrected for its size", "program": "VASP 6.6.1, with our DFT code for the band gap and the permittivities, and pydefect 0.10.1 for the correction"}, "notes": ["Charges from +3 to −1 were calculated, in a supercell of 72 atoms whose images lie 10.4 Å apart. There, at one mean-value k-point, away from Γ, VASP relaxed 15 defect structures with PBEsol, and then, with r²SCAN, the best at each charge that the defect held. A relaxation stops, often at its first step in the second functional, once it is predicted to gain under 4 meV more in the first or 8 meV in the second, and that gain is counted. One that runs out of steps may have up to 50 meV left. The size correction (after Kumagai and Oba) uses a static permittivity of 16.9 to 19.6 by axis.", "Where Nb has a partly filled d or f shell, its levels are less sure, since its structures and spins come from semilocal functionals, and a hybrid too can misplace such a shell.", "This Nb has no valence electron left to give once the defect's charge is −1, so at +1 the further holes are on the host's atoms. Only the nearest neighbours are listed, so longer bonds may be left out.", "In such a compound of W, HSE06's gap may be too wide as well as too narrow, and the levels' depths err with it.", "The remaining notes are on the crystal's structure and ground state.", "A real form can lie above another if it is made at high pressure or temperature. DFT can also misrank two forms, as r²SCAN puts rutile above anatase, and hcp Co above bcc.", "In a wide-gap oxide of Ti, V, Nb, Ta, Mo or W, the gap in r²SCAN is typically 0 to 15% below the measured edge of absorption, by our tests."], "caution": "Some of these results are doubtful; see the notes after them.", "values": {"host_band_gap_eV": 4.99, "stable_charges": null, "transition_levels": [{"charges": "+2/+1", "above_valence_band_eV": null, "below_conduction_band_eV": null}, {"charges": "+1/0", "above_valence_band_eV": null, "below_conduction_band_eV": null}, {"charges": "0/-1", "above_valence_band_eV": 1.18, "below_conduction_band_eV": 3.8}]}, "structure": {"cell": {"a": 5.22, "b": 9.049, "c": 9.905}, "sites": [["Y", "4a", 0.0196, 0.103, 0.4656], ["Y", "4a", 0.0369, 0.2195, 0.8719], ["W", "4a", 0.0392, 0.495, 0.3471], ["O", "4a", 0.0827, 0.8439, 0.0307], ["O", "4a", 0.1749, 0.9528, 0.2965], ["O", "4a", 0.1831, 0.6374, 0.8194], ["O", "4a", 0.1932, 0.6392, 0.2365], ["O", "4a", 0.2307, 0.1129, 0.0679], ["O", "4a", 0.2525, 0.4102, 0.9936]], "relaxed_in": "r²SCAN", "starting_structure": "a measured one from the Crystallography Open Database"}, "ground_state": {"method": "r²SCAN", "program": "our DFT code", "energy_above_hull_meV_per_atom": 16, "magnetic_order": "none"}, "notes_on_the_results": {"notes": ["VASP then ran HSE06 on five of the defect's structures and on the perfect cell, with the atoms held. Those are the states that were stable in r²SCAN or might become so, with any other spin that lay lowest in PBEsol but that neither of the two could hold, and the hybrid hasn't tested any other charge. The valence-band top is the perfect cell's highest level, moved by r²SCAN's step from its k-point to the true top, and the gap of 5.0 eV is HSE06's by our DFT code. These values leave out spin–orbit coupling, which narrows the ground state's gap by 0.08 eV.", "The study in r²SCAN has these doubts. The closed shell at a charge of +1 came out unstable beside a stable open one, from whose structure it wasn't started. So a lower form or spin of it may have been missed, and its energy and levels aren't settled. The hybrid ran only on its structures, so a level beside a charge of +1 isn't settled here either.", "As the Fermi level rises through the gap, the defect's charge seems to go from +2 to +1, then 0, then −1. (+2/+1) isn't settled, and came out 0.30 eV above the valence-band top and 4.68 eV below the conduction-band bottom. (+1/0) isn't settled, and came out 0.70 eV above the valence-band top and 4.28 eV below the conduction-band bottom. (0/−1) lies 1.18 eV above the valence-band top and 3.80 eV below the conduction-band bottom.", "Counting from the valence-band top, the study from r²SCAN's energies, in the same gap, has (+2/0) at 0.55 eV; (0/−1) at 1.24 eV. Not all of that study's levels are settled.", "At a charge of −1, it has 6 O at 1.92 to 2.09 Å, where W had 6 O at 1.85 to 2.01 Å. At a charge of 0, with one unpaired electron and 86% of the atoms' spin on two O, it has 6 O at 1.92 to 2.08 Å, where W had 6 O at 1.85 to 2.01 Å. At a charge of +1, it has 6 O at 1.88 to 2.09 Å, where W had 6 O at 1.85 to 2.01 Å, and lies 0.4 Å off the site, and one O atom has moved 0.8 Å off its site, and two O have formed a bond of 1.54 Å. At a charge of +2, with one unpaired electron and 72% of the atoms' spin on three O, it has 6 O at 1.86 to 2.14 Å, where W had 6 O at 1.85 to 2.01 Å, and lies 0.4 Å off the site, and one O atom has moved 1.1 Å off its site, and two O have formed a bond of 1.46 Å.", "At a charge of +2, HSE06 leaves a force of 1.7 eV/Å, net of any in the perfect cell, on an atom, so that state might gain up to some tenths of an eV by relaxing.", "The remaining notes are on the crystal's structure and ground state.", "The crystal lies 16 meV per atom above another structure of this formula, one from the Materials Project in space group P2/c."], "on_the_method": {"known_error": "Only two deep acceptors' levels were checked, which were 0.06 and 0.13 eV deeper than measured."}}, "run_times": {"this_property": ["Our DFT code, r²SCAN single point (36 atoms, 24 k-points): 27 s on 4 vCPUs (AMD EPYC).", "Our DFT code, HSE06 single point with band energies (36 atoms, 12 k-points, bands at 3 k-points): 3.7 min on 16 vCPUs (AMD EPYC).", "Our DFT code, r²SCAN single point with band energies (36 atoms, 54 k-points, bands at 4 k-points): 15 s on 16 vCPUs (AMD EPYC).", "Our DFT code, r²SCAN DFPT Γ-point phonons, permittivity and Born charges with their ground state (36 atoms, 24 k-points, further k-points of its own for the field's response): 2.8 min on 16 vCPUs (AMD EPYC).", "pydefect, finite-size charge corrections, 20 runs: 2 to 3 s each on 4 vCPUs (AMD EPYC), summing to 41 s.", "Its runs, timed or not, include those on the perfect crystal, and the semilocal search for the defect's structures."]}}